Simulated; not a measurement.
{"material": "amorphous Si₆₅Al₃₀Y₅ oxynitride with 55% N", "family": "silicate glasses and oxynitrides", "design": {"base": "Si", "second": "Y", "second_percent": 5, "third": "Al", "third_percent": 30, "fourth": null, "fourth_percent": 0, "nitrogen": 55}, "nominal_atomic_percent": {"Al": 12.34, "N": 32.38, "O": 26.49, "Si": 26.73, "Y": 2.06}, "method": "One cell of this glass, which learned potentials quenched from the melt and DFT then relaxed. One cell's values scatter about the glass's. Springs kept the hot anions from pairing. So fast a quench leaves more disorder than a real glass has, and the composition may really crystallise or unmix. VASP then calculated the cells in r²SCAN+rVV10 at one k-point, without spin. A learned potential proposes how the ions follow a strain or a field, and directions in which it slides are pinned. That can leave one cell's modulus a fifth too high. The moduli are Voigt's averages, an upper bound. Neighbours are counted within 1.32 times the cation's usual distance to its three nearest anions, and their means are over the cations. The mean bond length averages each kind of bond's median. The formation energy is from the elements' crystals and molecules, with no correction. The electrons' responses are plain r²SCAN's. The spectrum is of independent electrons on a finer mesh, with the empty bands raised by HSE06's shift. Tauc's line is fitted where α is 30,000 to 200,000 per cm, and no gap is given where it ends well below the cells' lowest transitions. The index is at 633 nm, from ε∞ in a finite field, with that spectrum's dispersion.", "check_against_measurements": {"summary": "Against measurements on dense films and bulk glasses of oxides and oxynitrides, this method's mean error, and its root-mean-square error in a change, were: density 1% low and 5% (45 cases); Young's modulus 18% low and 21% (29 cases); index 1% high and 3% (34 cases); dielectric constant κ 3% low and 37% (76 cases); Tauc gap 13% low and 23% (31 cases, and 1 with no value). Over amorphous materials of all sorts, they were 1% high and 2% for 50 bond lengths, and 1% high and 13% for 53 coordination numbers. No formation energy or thermal conductivity was compared.", "properties": {"density": {"bar": "met", "least_change_taken_as_resolved": "12%"}, "Young's modulus": {"bar": "missed, with an error in a change of 21% (23% among films), against a bar of 11% and 64% for predicting no change", "least_change_taken_as_resolved": "26%"}, "refractive index": {"bar": "missed, with an error in a change of 4.1% among films, against a bar of 3.5% and 19% for predicting no change", "least_change_taken_as_resolved": "7%"}, "dielectric constant κ": {"bar": "missed, with an error in a change of 37% (45% among films), against a bar of 15% and 90% for predicting no change", "least_change_taken_as_resolved": "57%"}, "Tauc gap": {"bar": "missed, with an error in a change of 23%, against a bar of 9% and 39% for predicting no change", "least_change_taken_as_resolved": "26%"}, "mean bond length": {"bar": "missed, with an error in a change of 2.7% among films, against a bar of 2% and 22% for predicting no change", "least_change_taken_as_resolved": "4%"}, "mean coordination number": {"bar": "missed, with an error in a change of 13% (15% among films), against a bar of 10% and 69% for predicting no change", "least_change_taken_as_resolved": "17%"}}}, "atoms_in_the_cell": {"Al": 13, "N": 33, "O": 27, "Si": 27, "Y": 2}, "density_g_per_cm3": 2.96, "youngs_modulus_gpa": 154.551, "mean_coordination": 4.19, "mean_bond_length_angstrom": 1.806, "formation_energy_ev_per_atom": -1.938, "bulk_modulus_gpa": 107.864, "shear_modulus_gpa": 61.272, "failures": [], "structure_from_the_learned_potential": {"cubic_cell_side_angstrom": 10.708, "positions_angstrom": {"Al": [[7.4, 2.325, 4.953], [0.215, 0.84, 8.433], [4.686, 3.628, 3.591], [3.709, 1.897, 1.487], [5.601, 4.702, 6.212], [9.383, 9.475, 3.152], [6.624, 10.602, 6.924], [5.53, 6.35, 9.097], [8.05, 6.657, 3.625], [0.102, 6.255, 3.706], [5.21, 0.845, 8.983], [8.943, 7.748, 0.745], [9.453, 0.691, 5.592]], "N": [[4.078, 7.547, 2.975], [0.877, 5.429, 2.143], [2.883, 8.165, 8.295], [0.074, 1.516, 6.684], [1.117, 10.131, 7.862], [2.783, 3.918, 3.549], [9.85, 0.146, 9.925], [3.868, 10.345, 8.89], [4.277, 5.454, 4.999], [1.771, 6.617, 4.457], [10.354, 6.8, 0.112], [5.521, 9.041, 6.725], [5.376, 8.12, 9.321], [0.756, 0.359, 1.723], [7.553, 0.962, 0.976], [9.98, 4.18, 7.398], [2.222, 2.937, 1.114], [9.335, 2.866, 5.09], [7.684, 0.702, 5.771], [2.123, 9.42, 3.936], [4.255, 3.654, 7.093], [5.531, 9.757, 0.828], [6.868, 10.583, 9.04], [5.209, 2.431, 2.248], [0.882, 6.048, 8.443], [6.997, 3.889, 0.734], [9.519, 7.768, 3.952], [7.773, 2.859, 3.152], [5.664, 3.016, 5.1], [10.658, 3.039, 2.701], [1.167, 4.459, 5.83], [6.517, 6.957, 4.629], [7.854, 9.12, 0.154]], "O": [[1.677, 7.892, 1.945], [3.358, 0.203, 1.87], [1.586, 9.517, 10.464], [9.983, 9.086, 1.456], [9.773, 0.444, 3.718], [7.763, 3.073, 8.947], [9.242, 5.23, 3.727], [5.336, 2.205, 10.029], [5.52, 1.293, 7.308], [2.792, 3.736, 9.468], [7.823, 6.558, 1.791], [10.273, 6.802, 6.261], [3.744, 5.862, 8.608], [5.937, 6.416, 7.258], [0.267, 4.181, 10.267], [8.773, 5.493, 9.1], [7.319, 4.415, 6.79], [3.457, 1.298, 5.77], [5.547, 4.509, 9.183], [7.634, 9.551, 2.903], [5.785, 6.288, 0.204], [1.568, 1.218, 3.814], [2.356, 6.669, 10.596], [8.036, 8.112, 6.438], [5.706, 5.293, 2.733], [10.066, 9.636, 5.748], [1.178, 1.795, 9.508]], "Si": [[4.464, 8.886, 8.094], [6.488, 3.358, 9.917], [5.04, 6.484, 3.853], [1.524, 3.119, 10.281], [2.245, 9.681, 8.9], [1.108, 6.637, 1.025], [0.182, 10.17, 0.427], [2.534, 5.083, 4.794], [10.359, 5.563, 9.637], [9.249, 3.546, 3.555], [7.0, 10.107, 1.553], [10.601, 3.129, 6.192], [6.865, 2.457, 1.807], [0.171, 1.39, 2.919], [2.473, 7.833, 3.501], [6.461, 7.649, 6.239], [2.352, 6.715, 8.925], [9.508, 8.132, 5.698], [2.077, 10.655, 2.824], [8.394, 4.279, 7.964], [4.626, 2.234, 6.251], [6.312, 9.237, 10.096], [6.572, 5.457, 1.309], [0.3, 5.497, 6.929], [3.963, 4.216, 8.564], [1.52, 3.862, 2.377], [8.206, 0.119, 10.225]], "Y": [[3.784, 8.496, 0.904], [1.794, 0.001, 5.865]]}}, "structure_relaxed_by_dft": {"cubic_cell_side_angstrom": 10.696, "positions_angstrom": {"Al": [[7.392, 2.318, 4.939], [0.213, 0.841, 8.425], [4.696, 3.621, 3.569], [3.722, 1.875, 1.451], [5.596, 4.704, 6.204], [9.372, 9.468, 3.161], [6.62, 10.596, 6.918], [5.523, 6.343, 9.096], [8.046, 6.634, 3.633], [0.115, 6.246, 3.706], [5.192, 0.849, 8.962], [8.928, 7.735, 0.751], [9.449, 0.709, 5.579]], "N": [[4.082, 7.527, 2.96], [0.895, 5.426, 2.147], [2.87, 8.154, 8.275], [0.079, 1.525, 6.685], [1.09, 10.109, 7.848], [2.8, 3.923, 3.551], [9.838, 0.143, 9.904], [3.851, 10.337, 8.869], [4.271, 5.482, 5.025], [1.775, 6.615, 4.459], [10.343, 6.798, 0.116], [5.519, 9.037, 6.718], [5.349, 8.113, 9.318], [0.759, 0.364, 1.706], [7.549, 0.959, 0.969], [9.951, 4.185, 7.382], [2.236, 2.932, 1.111], [9.324, 2.852, 5.083], [7.677, 0.698, 5.756], [2.137, 9.411, 3.934], [4.234, 3.653, 7.077], [5.523, 9.736, 0.836], [6.855, 10.569, 9.013], [5.209, 2.41, 2.242], [0.876, 6.033, 8.443], [6.987, 3.884, 0.734], [9.516, 7.756, 3.95], [7.768, 2.856, 3.143], [5.66, 3.021, 5.084], [10.655, 3.043, 2.7], [1.163, 4.461, 5.825], [6.516, 6.949, 4.631], [7.843, 9.106, 0.148]], "O": [[1.678, 7.888, 1.95], [3.351, 0.184, 1.838], [1.583, 9.487, 10.449], [9.967, 9.08, 1.461], [9.769, 0.448, 3.708], [7.749, 3.061, 8.934], [9.243, 5.222, 3.738], [5.323, 2.192, 10.032], [5.509, 1.301, 7.293], [2.787, 3.739, 9.457], [7.808, 6.543, 1.802], [10.27, 6.811, 6.269], [3.742, 5.859, 8.589], [5.938, 6.418, 7.261], [0.256, 4.165, 10.259], [8.751, 5.492, 9.098], [7.301, 4.417, 6.785], [3.455, 1.283, 5.763], [5.537, 4.498, 9.174], [7.622, 9.547, 2.913], [5.771, 6.279, 0.214], [1.576, 1.219, 3.797], [2.351, 6.658, 10.583], [8.036, 8.108, 6.436], [5.69, 5.265, 2.747], [10.063, 9.636, 5.727], [1.182, 1.788, 9.499]], "Si": [[4.449, 8.875, 8.078], [6.476, 3.35, 9.913], [5.033, 6.481, 3.861], [1.526, 3.113, 10.275], [2.229, 9.669, 8.879], [1.107, 6.634, 1.03], [0.179, 10.154, 0.422], [2.544, 5.088, 4.797], [10.342, 5.556, 9.638], [9.243, 3.539, 3.549], [6.987, 10.094, 1.56], [10.588, 3.134, 6.185], [6.861, 2.442, 1.803], [0.175, 1.394, 2.903], [2.486, 7.825, 3.502], [6.457, 7.647, 6.237], [2.347, 6.704, 8.911], [9.505, 8.129, 5.69], [2.078, 10.636, 2.811], [8.374, 4.281, 7.962], [4.619, 2.241, 6.23], [6.297, 9.224, 10.084], [6.557, 5.442, 1.319], [0.294, 5.496, 6.927], [3.955, 4.213, 8.548], [1.537, 3.856, 2.379], [8.194, 0.114, 10.206]], "Y": [[3.772, 8.484, 0.883], [1.789, 10.695, 5.853]]}}, "run_times": ["melt and quench on the learned potential PET-MAD-S 1.6, 6 runs (97 to 102 atoms): 6,736 to 10,661 s each on 4 vCPUs (AMD EPYC).", "r²SCAN+rVV10 relaxation in VASP, 6 runs (97 to 102 atoms): 197 to 523 s each on 16 vCPUs (AMD EPYC, Intel Xeon).", "r²SCAN response to a field in VASP, 4 runs (97 to 102 atoms): 548 to 1,116 s each on 16 vCPUs (AMD EPYC, Intel Xeon).", "r²SCAN+rVV10 force constants in VASP, 4 runs (97 to 102 atoms): 427 to 560 s each on 16 vCPUs (AMD EPYC, Intel Xeon).", "r²SCAN+rVV10 elastic constants in VASP, 6 runs (97 to 102 atoms): 579 to 969 s each on 16 vCPUs (AMD EPYC).", "HSE06 levels in VASP, 4 runs (97 to 102 atoms): 97 to 177 s each on 16 vCPUs (AMD EPYC).", "r²SCAN optical spectrum in VASP, 4 runs (97 to 102 atoms): 343 to 594 s each on 16 vCPUs (AMD EPYC, Intel Xeon)."]}